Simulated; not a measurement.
{"formula": "Y5TiAs6", "space_group": "C2/m", "property": "relaxed structure and formation energy", "method": {"name": "r²SCAN", "program": "dft", "known_error": "On compounds other than oxides and halides in our tests, it missed measured formation enthalpies by 0.06 eV per atom and volumes by 1.6% on average. Its competing phases and elements may have used any of our builds. Put on one zero, their energies agreed within 0.13 meV per atom in nine of ten, but about one magnetic run in fifty ended in another state."}, "notes": ["A learned potential took the relaxation's first steps, and DFT finished it. No distortion of lower symmetry was looked for, except any that an order of spins or orbitals brings, so the crystal may be unstable against one.", "The hull is built from a list of measured and predicted phases of these elements, in the same method. Most of those were relaxed by a learned potential and then loosely by DFT, which in a few left the potential's cell as it was.", "In our tests the cohesive energies of 22 transition metals missed by 0.4 eV per atom on average, and a compound carries its elements' errors in proportion.", "The states at the Fermi level are averaged over about 0.1 eV.", "A label such as Y1 counts that element's sites, in the structure's order.", "The formation energy is relative to hcp Y (ferromagnetic in r²SCAN, unlike the real metal; the moments lower that metal by about 40 meV per Y atom), ω-Ti (lower in r²SCAN than its usual form) and black As (not its usual form).", "Our list of phases has no other structure of this formula, so none was compared.", "This is the lowest state found from eight collinear starts."], "values": {"formation_energy_eV_per_atom": -1.625, "energy_above_hull_meV_per_atom": 65, "cohesive_energy_eV_per_atom": 5.17, "band_gap_eV": 0.0, "states_at_fermi_level_per_eV_per_atom": 0.25, "unenhanced_sommerfeld_coefficient_mJ_per_K2_per_mol_of_atoms": 0.59, "density_g_per_cm3": 5.6, "volume_Å3_per_atom": 23.29, "magnetic_order": "none", "dimensions_of_bonding": 3, "is_polar": false, "nearest_neighbours_Å": {"Ti–As": 2.72, "Y–As": 2.86}, "neighbours": {"Y1": "6 As (4 at 2.86 and 2 at 2.98 Å) [YAs₆ octahedron, angles 85 to 95°]", "Y2": "6 As (2 at 2.86, 2 at 2.87 and 2 at 2.95 Å) [YAs₆ octahedron, angles 84 to 93°]", "Y3": "6 As (2 at 2.86 and 4 at 2.87 Å) [YAs₆ octahedron, angles 84 to 93°]", "Ti": "6 As (4 at 2.72 and 2 at 2.74 Å) [TiAs₆ octahedron]", "As1": "1 Ti at 2.74 Å and 5 Y (2 at 2.86, 2 at 2.87 and 1 at 2.98 Å)", "As2": "1 Ti at 2.72 Å and 5 Y (2 at 2.86, 2 at 2.87 and 1 at 2.95 Å)"}, "shortest_distances_of_other_pairs_Å": {"Y–Y": 3.99}, "lowest_mixture_of_other_formulas": [{"formula": "YAs", "space_group": "Fm-3m", "share_of_atoms": 0.833, "formation_energy_eV_per_atom": -1.816, "structure_is_from": "the Materials Project"}, {"formula": "TiAs", "space_group": "P6_3/mmc", "share_of_atoms": 0.167, "formation_energy_eV_per_atom": -1.06, "structure_is_from": "the Materials Project"}], "energy_above_that_mixture_meV_per_atom": 65}, "structure": {"cell": {"a": 6.999, "b": 12.112, "c": 6.998, "beta": 109.58}, "sites": [["Y", "2a", 0, 0, 0], ["Y", "4g", 0, 0.3296, 0], ["Y", "4h", 0, 0.1655, 0.5], ["Ti", "2d", 0, 0.5, 0.5], ["As", "4i", 0.2638, 0, 0.7421], ["As", "8j", 0.2382, 0.3411, 0.739]], "relaxed_in": "r²SCAN", "before_relaxation": {"source": "a guess, made by putting other elements into a known structure and scaling its cell", "space_group": "C2/m", "cell": {"a": 6.947, "b": 12.021, "c": 6.947, "beta": 109.48}, "sites": [["Y", "2a", 0, 0, 0], ["Y", "4g", 0, 0.3309, 0], ["Y", "4h", 0, 0.1659, 0.5], ["Ti", "2d", 0, 0.5, 0.5], ["As", "4i", 0.2578, 0, 0.7459], ["As", "8j", 0.2435, 0.3376, 0.7439]]}}, "notes_on_the_results": {"notes": ["Through their 6 As, Y1 and Y2 each share edges with 10 Y and 2 Ti, and corners with 4 Y (Y–As–Y 174 to 175°) and 2 Ti. Through its 6 As, Y3 shares edges with 9 Y and 3 Ti, and corners with 6 Y (Y–As–Y 174 to 175°). Through its 6 As, Ti shares edges with 12 Y, and corners with 6 Y."]}, "run_times": {"relaxation_and_ground_state": ["The learned potential PET-MAD, first guess at the structure, which DFT may not use (12 atoms): 12 s on 4 vCPUs (AMD EPYC).", "r²SCAN single point, 6 runs (12 atoms): from 11 s (5×5×5 k-mesh, light settings) to 21 s (32 k-points, spin-polarised) on 4 vCPUs (AMD EPYC), summing to 79 s.", "r²SCAN single point, 12 runs: from 7 s (12 atoms, 180 k-points, light settings) to 93 s (24 atoms, 144 k-points, spin-polarised) on 16 vCPUs (AMD EPYC), summing to 7.5 min.", "r²SCAN relaxation, 2 runs (12 atoms, 135 k-points, spin-polarised, 4 steps): 26 to 28 s each on 16 vCPUs (AMD EPYC).", "r²SCAN single point with band energies (12 atoms, 192 k-points, bands at 230 k-points): 19 s on 16 vCPUs (AMD EPYC).", "Together these used 2.4 vCPU-hours."]}}